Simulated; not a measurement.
{"formula": "Pt3Ag3Au", "space_group": "P6_3/m", "property": "electric field gradients and quadrupole couplings", "method": {"name": "r²SCAN", "program": "dft", "known_error": "These runs use's own PAW data, which differ from the ground state's."}, "notes": ["The gradients are for atoms at rest. Vzz is the tensor's principal value of largest size. A coupling is the size of eQVzz/h, for the isotope's tabulated quadrupole moment Q (Stone, IAEA, INDC(NDS)-0833, 2021).", "Spin–orbit coupling is left out, which can move the gradients at and beside Pt and Au. In our tests it moved some heavy elements' by next to nothing, and Bi's in Bi₂Se₃ by over half.", "We haven't compared a gradient at Pt with measurement, so the known error doesn't cover it."], "caution": "Some of these results are doubtful; see the notes after them.", "structure": {"cell": {"a": 7.532, "c": 4.657}, "sites": [["Pt", "6h", 0.0461, 0.2309, 0.25], ["Ag", "6h", 0.4726, 0.3791, 0.25], ["Au", "2c", "1/3", "2/3", 0.25]], "relaxed_in": "r²SCAN", "starting_structure": "a calculated one from the Alexandria database"}, "values": {"sites": {"Pt": {"Vzz_1e21_V_per_m2": -3.94, "asymmetry": 0.54}, "Ag": {"Vzz_1e21_V_per_m2": 1.92, "asymmetry": 0.88}, "Au": {"Vzz_1e21_V_per_m2": 7.63, "asymmetry": 0.0, "Vzz_axis": "along c", "isotope": "197Au", "quadrupole_coupling_size_MHz": 101, "highest_NQR_line_MHz": 50.5}}}, "ground_state": {"method": "r²SCAN", "program": "dft", "energy_above_hull_meV_per_atom": 68, "magnetic_order": "none"}, "notes_on_the_results": {"notes": ["By Löwdin's projections in the DFT code, Au's d orbitals hold 9.78 electrons, and dxy + dx²−y² − (dxz + dyz)/2 − dz² is −0.02, with z along the axis of Vzz. These counts move charge from anions to cations, so they compare only between sites with like neighbours, and to about 0.03 electron. A positive imbalance makes Vzz more positive, but uneven p orbitals, which aren't counted, often outweigh it.", "The gradient at Pt is what is left of large parts that cancel.", "The gradient at Au is less sure than the known error says. Those of linear gold(I) were 11 to 38% too small, and those of square-planar gold(III) up to 1.9 mm/s off, most of all where the measured one is near zero.", "At Pt and Ag, a coarser mesh of k-points may change the gradient by up to a quarter, or by 0.04 × 10²¹ V/m² where it is small.", "Where the asymmetry is near 1, Vzz's sign and axis say little."]}, "run_times": {"this_property": ["r²SCAN single point with electric field gradients (14 atoms, 1,050 k-points): 76 s on 4 vCPUs (Intel Xeon).", "r²SCAN single point with electric field gradients on a coarser k-mesh as a check (14 atoms, 539 k-points): 23 s on 4 vCPUs (Intel Xeon).", "r²SCAN single point (14 atoms, 539 k-points): 21 s on 16 vCPUs (Intel Xeon).", "Together these used 12 vCPU-minutes."]}}